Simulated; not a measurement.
{"material": "amorphous Si₅₅Zn₃₄P₁₁ oxide", "family": "silicate glasses and oxynitrides", "design": {"base": "Si", "second": "Zn", "second_percent": 34, "third": "P", "third_percent": 11, "fourth": null, "fourth_percent": 0, "nitrogen": 0}, "nominal_atomic_percent": {"O": 63.17, "P": 4.05, "Si": 20.26, "Zn": 12.52}, "method": "The learned potential PET-MAD-S 1.6 cooled 6 melts of about 99 atoms (starting temperature 3800 to 4300 K) at 83 to 94 K/ps, with its pressure corrected to DFT's, to 45% of their starting temperature, and then to 300 K in a few ps. r²SCAN+rVV10 then relaxed each glass's atoms and volume at 0 K. Springs kept the hot anions from pairing. So fast a quench leaves more disorder than a real glass has, and the composition may really crystallise or unmix. VASP then calculated the cells in r²SCAN+rVV10 at one k-point, without spin. A cell counts as relaxed if no force is over 0.15 eV/Å. A learned potential proposes how the ions follow a strain or a field, and directions in which it slides are pinned. That can leave one cell's modulus a fifth too high. The moduli are Voigt's averages, an upper bound. Neighbours are counted within 1.32 times the cation's usual distance to its three nearest anions, and their means are over the cations. The mean bond length averages each kind of bond's median. The formation energy is from the elements' crystals and molecules, whose runs had their own cutoff and k-meshes, with no correction. The electrons' responses are plain r²SCAN's. The spectrum is of independent electrons on a finer mesh, with the empty bands raised by HSE06's shift. Tauc's line is fitted where α is 30,000 to 200,000 per cm, and no gap is given where it ends well below the cells' lowest transitions. The index is at 633 nm, from ε∞ in a finite field, with that spectrum's dispersion.", "check_against_measurements": {"summary": "Against measurements on dense films and bulk glasses of oxides and oxynitrides, this method's mean error, and its root-mean-square error in a change, were: density 1% low and 5% (45 cases); Young's modulus 18% low and 21% (29 cases); index 1% high and 3% (34 cases); dielectric constant κ 3% low and 37% (76 cases); Tauc gap 13% low and 23% (31 cases, and 1 with no value). Over amorphous materials of all sorts, they were 1% high and 2% for 50 bond lengths, and 1% high and 13% for 53 coordination numbers. No formation energy or thermal conductivity was compared.", "properties": {"density": {"bar": "met", "least_change_taken_as_resolved": "12%"}, "Young's modulus": {"bar": "missed, with an error in a change of 21% (23% among films), against a bar of 11% and 64% for predicting no change", "least_change_taken_as_resolved": "26%"}, "refractive index": {"bar": "missed, with an error in a change of 4.1% among films, against a bar of 3.5% and 19% for predicting no change", "least_change_taken_as_resolved": "7%"}, "dielectric constant κ": {"bar": "missed, with an error in a change of 37% (45% among films), against a bar of 15% and 90% for predicting no change", "least_change_taken_as_resolved": "57%"}, "Tauc gap": {"bar": "missed, with an error in a change of 23%, against a bar of 9% and 39% for predicting no change", "least_change_taken_as_resolved": "26%"}, "mean bond length": {"bar": "missed, with an error in a change of 2.7% among films, against a bar of 2% and 22% for predicting no change", "least_change_taken_as_resolved": "4%"}, "mean coordination number": {"bar": "missed, with an error in a change of 13% (15% among films), against a bar of 10% and 69% for predicting no change", "least_change_taken_as_resolved": "17%"}}}, "density_g_per_cm3": {"mean": 3.002, "standard_error": 0.061, "cells": 6}, "youngs_modulus_gpa": {"mean": 56.89, "standard_error": 3.628, "cells": 5}, "refractive_index": {"mean": 1.565, "standard_error": 0.014, "cells": 4}, "static_dielectric_constant": {"mean": 5.704, "standard_error": 0.283, "cells": 4}, "tauc_gap_ev": {"mean": 5.076, "standard_error": 0.089, "cells": 4}, "mean_coordination": {"mean": 3.986, "standard_error": 0.031, "cells": 6}, "mean_bond_length_angstrom": {"mean": 1.73, "standard_error": 0.005, "cells": 6}, "formation_energy_ev_per_atom": {"mean": -2.535, "standard_error": 0.004, "cells": 6}, "reuss_lower_bound_on_youngs_modulus_gpa": 51.076, "neighbours": {"O": {"P": {"number": 0.257, "median_distance_angstrom": 1.53}, "Si": {"number": 1.286, "median_distance_angstrom": 1.622}, "Zn": {"number": 0.781, "median_distance_angstrom": 1.973}}, "P": {"O": {"number": 4.0, "median_distance_angstrom": 1.53}}, "Si": {"O": {"number": 4.008, "median_distance_angstrom": 1.622}}, "Zn": {"O": {"number": 3.946, "median_distance_angstrom": 1.973}}}, "spectrum": {"note": "Near and below the gap it includes the defect states that so fast a quench leaves.", "photon_energy_ev": [4.1, 4.6, 5.1, 5.6, 6.1, 6.6, 7.1, 7.6, 8.1], "epsilon_2": [0.0, 0.0, 0.002, 0.021, 0.091, 0.205, 0.367, 0.514, 0.635]}, "notes_on_the_results": {"remarks": ["Cell 5 gave no elastic constants. They came out unstable, which this method's noise can cause.", "HSE06's highest filled and lowest empty levels at Γ, which may be a defect's, lie 5.26, 5.00, 5.47, 5.09 eV apart in the cells. It puts the six levels on each side of the gap 1.34 eV further apart, on average, than r²SCAN does.", "Tauc's line is fitted to the cells' mean r²SCAN spectrum of independent electrons, raised by that much, where α is 30,000 to 200,000 cm⁻¹. α first reaches 10,000 cm⁻¹ at 5.90 eV and 100,000 cm⁻¹ at 7.50 eV.", "The cells' own indices are 1.553, 1.602, 1.536, 1.568, and those cells' mean density is 3.010 g/cm³."]}, "run_times": ["melt and quench on the learned potential PET-MAD-S 1.6 (with VASP's single points, to correct its pressure), 6 runs (98 to 100 atoms): 5,337 to 7,757 s each on 4 vCPUs (AMD EPYC).", "r²SCAN+rVV10 relaxation in VASP, 6 runs (98 to 100 atoms): 488 to 1,727 s each on 16 vCPUs (AMD EPYC, Intel Xeon).", "r²SCAN response to a field in VASP, 4 runs (98 to 100 atoms): 1,098 to 2,400 s each on 16 vCPUs (AMD EPYC, Intel Xeon).", "r²SCAN+rVV10 force constants in VASP, 4 runs (98 to 100 atoms): 1,006 to 1,727 s each on 16 vCPUs (AMD EPYC, Intel Xeon).", "r²SCAN+rVV10 elastic constants in VASP, 5 runs (98 to 100 atoms): 1,805 to 2,602 s each on 16 vCPUs (AMD EPYC, Intel Xeon).", "HSE06 levels in VASP, 4 runs (98 to 100 atoms): 129 to 220 s each on 16 vCPUs (AMD EPYC, Intel Xeon).", "r²SCAN optical spectrum in VASP, 4 runs (98 to 100 atoms): 521 to 713 s each on 16 vCPUs (AMD EPYC, Intel Xeon).", "r²SCAN response to a field in VASP (again, by damped steps, as the Born charges had missed their sum rule), 2 runs (98 to 100 atoms): 1,378 to 2,626 s each on 16 vCPUs (AMD EPYC, Intel Xeon).", "r²SCAN+rVV10 elastic constants in VASP, with no result: 2,185 s on 16 vCPUs (Intel Xeon)."]}